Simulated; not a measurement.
{"formula": "EuPdCuP2", "space_group": "I-4m2", "property": "orbital make-up of the electronic states", "method": {"name": "r²SCAN, with Löwdin's projections of the states", "program": "our DFT code", "known_error": "In our tests on 61 crystals, our DFT code and VASP agreed within 0.05 eV on a centre and 1 point on a share nine times in ten, but another choice of orbitals often changes a share by 10 to 60% of itself, and typically moves a centre by 0.1 eV, or by 0.3 for an early metal's d and 0.7 for a metal's p."}, "notes": ["Our DFT code projects the states on free atoms' orbitals, made orthogonal by Löwdin's method, and our own script averages over energy, so counts and shares are approximate.", "A shell's centre is the mean energy of the middle 80% of its filled states, over all its element's atoms, and its marks are the means around their 10% and 90% points. Its count includes its share of the bonds, so a formally empty shell has one too.", "Energies are from the Fermi level, and states are counted down to −12 eV, or −17 for Eu 5d and P 3p. A shell may have gaps between its marks, so its centre is a mean and needn't be a level. Weight in a distant band can pull a mark far out, and the centre too.", "Densities of states are of both spins, and are converged to about 5%, except beside narrow peaks and in dips. Those at the Fermi level are averaged over about 0.1 eV, so beside a steep edge they take in its tail.", "The rest of the states lies in shells that aren't named, such as most elements' outer s, or in no orbital, as between the atoms. Most metals' empty p shells aren't projected on, so their neighbours' counts and shares take in part of that weight.", "The d shell of Eu is wide enough to take in part of the neighbours' states, so its weight in the filled states and at the Fermi level can be too high.", "These states are calculated without spin–orbit coupling, which would split Eu 4f.", "The remaining notes are on the crystal's structure and ground state.", "r²SCAN puts Eu's filled 4f levels too high, which narrows the gap of a compound of divalent Eu or closes it, and its volume can be 5% too small.", "r²SCAN can choose the wrong magnetic order in a metal."], "caution": "The crystal's structure or ground state is in some doubt; see the notes after the results.", "structure": {"cell": {"a": 4.082, "c": 9.917}, "sites": [["Eu", "2a", 0, 0, 0], ["Pd", "2c", 0, 0.5, 0.25], ["Cu", "2d", 0, 0.5, 0.75], ["P", "4e", 0, 0, 0.3856]], "relaxed_in": "r²SCAN", "starting_structure": "a calculated one from the Open Quantum Materials Database"}, "values": {"filled_shells": {"Eu 5d": {"electrons_per_atom": 1.9, "centre_eV": null, "lower_mark_eV": null, "upper_mark_eV": -0.8}, "Eu 4f": {"electrons_per_atom": 6.8, "centre_eV": -0.37, "lower_mark_eV": -0.6, "upper_mark_eV": -0.2}, "Pd 4d": {"electrons_per_atom": 9.2, "centre_eV": -3.86, "lower_mark_eV": -5.9, "upper_mark_eV": -1.6}, "Cu 3d": {"electrons_per_atom": 9.7, "centre_eV": -3.48, "lower_mark_eV": -4.7, "upper_mark_eV": -2.1}, "P 3p": {"electrons_per_atom": 3.7, "centre_eV": -4.57, "lower_mark_eV": -7.3, "upper_mark_eV": -1.2}}, "states_at_the_fermi_level_per_eV_per_atom": 0.37, "mean_states_per_eV_per_atom_in_ranges_from_the_fermi_level": {"−1.5 to 0 eV": 1.26, "−0.3 to 0 eV": 1.15, "0 to 0.3 eV": 0.27, "0 to 1.5 eV": 0.31}, "shares_at_the_fermi_level_percent": {"Eu 4f": 43, "P 3p": 24, "Eu 5d": 11, "Pd 4d": 10, "Cu 3d": 5, "the rest": 7}, "states_at_the_fermi_level_per_eV_per_atom_of_its_element": {"Eu 5d": 0.19, "Eu 4f": 0.79, "Pd 4d": 0.19, "Cu 3d": 0.087, "P 3p": 0.22}}, "ground_state": {"method": "r²SCAN", "program": "our DFT code", "energy_above_hull_meV_per_atom": 0, "magnetic_order": "ferromagnetic", "kind_of_order_is_decided_in_this_method": false}, "notes_on_the_results": {"notes": ["Part of Eu 5d lies far down, among the s bands, which pull its lower mark down to −11.9 eV, and can pull its centre too, which comes out at −4.28 eV, so neither is given as a value.", "Within 1.5 eV of the Fermi level the density of states, per eV and atom and averaged over about 0.1 eV, is highest (5.12) at −0.35 eV. It stays above half of that from −0.47 to −0.23 eV. Within 1.5 eV of the Fermi level it is lowest (0.18) at +0.60 eV.", "The remaining notes are on the crystal's structure and ground state.", "The magnetic order is undecided, since the lowest states are too close to rank with confidence."]}, "run_times": {"this_property": ["Our DFT code, r²SCAN single point with density of states (5 atoms, 10×10×10 k-mesh, 17×17×17 k-mesh for the density of states, spin-polarised): 68 s on 16 vCPUs (Intel Xeon)."]}}